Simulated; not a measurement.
{"formula": "FeP4O12", "space_group": "C2/c", "property": "orbital make-up of the electronic states", "method": {"name": "r²SCAN+U (U = 2.5 eV on Fe), with Löwdin's projections of the states", "program": "our DFT code", "known_error": "In our tests on eleven compounds of Cr to Ni, VASP's U, which acts on other orbitals than our DFT code's, gave the d states 1 to 9 points more of the valence edge, in one made the lowest empty state another band's, and moved the d states' centre up by up to 0.4 eV and the anion's p down by up to 0.6 in the five where those were compared, while another choice of orbitals often changes a share by 10 to 60% of itself."}, "notes": ["Our DFT code projects the states on free atoms' orbitals, made orthogonal by Löwdin's method, and our own script averages over energy, so counts and shares are approximate.", "A shell's centre is the mean energy of the middle 80% of its filled states, over all its element's atoms, and its marks are the means around their 10% and 90% points. Its count includes its share of the bonds, so a formally empty shell has one too.", "Energies are from the valence-band top, and states are counted down to −12 eV. A shell may have gaps between its marks, so its centre is a mean and needn't be a level. Weight in a distant band can pull a mark far out, and the centre too.", "The U lowers the filled states of the shell that it acts on and raises the empty ones, so these figures depend on its size.", "The shares of the highest filled and the lowest empty state are means over any states that are degenerate with them. Those within 0.3 eV can differ, since a flatter band nearby can outweigh that state.", "The rest of the states lies in shells that aren't named, such as most elements' outer s, or in no orbital, as between the atoms. Most metals' empty p shells aren't projected on, so their neighbours' counts and shares take in part of that weight.", "The remaining notes are on the crystal's structure and ground state.", "In our tests on oxides, the gap in r²SCAN with a U missed measured ones by 0.5 eV on average, and was about as often too wide as too narrow.", "r²SCAN+U can choose the wrong magnetic order, or give one to a crystal that really has none."], "caution": "Some of these results are doubtful; see the notes after them.", "values": {"filled_shells": {"Fe 3d": {"electrons_per_atom": 5.6, "centre_eV": -5.98, "lower_mark_eV": -7.9, "upper_mark_eV": -2.2}, "P 3p": {"electrons_per_atom": 1.1, "centre_eV": -5.99, "lower_mark_eV": -10.4, "upper_mark_eV": -2.0}, "O 2p": {"electrons_per_atom": 5.0, "centre_eV": -3.21, "lower_mark_eV": -7.8, "upper_mark_eV": -0.7}}, "shares_within_0.3_eV_of_the_valence_band_top_percent": {"O 2p": 94, "P 3p": 3, "Fe 3d": 1, "the rest": 2}, "shares_within_0.3_eV_of_the_conduction_band_bottom_percent": {"O 2p": 96, "P 3p": 2, "Fe 3d": 1, "the rest": 2}, "shares_of_the_highest_filled_state_percent": {"O 2p": 94, "P 3p": 3, "Fe 3d": 1, "the rest": 2}, "shares_of_the_lowest_empty_state_percent": {"O 2p": 97, "P 3p": 1, "the rest": 2}}, "structure": {"cell": {"a": 8.321, "b": 11.791, "c": 9.202, "beta": 95.61}, "sites": [["Fe", "4e", 0, 0.1115, 0.25], ["P", "8f", 0.0466, 0.3399, 0.4688], ["P", "8f", 0.2422, 0.0435, 0.9975], ["O", "8f", 0.0789, 0.3109, 0.6249], ["O", "8f", 0.0876, 0.2481, 0.3648], ["O", "8f", 0.1296, 0.0054, 0.3785], ["O", "8f", 0.1348, 0.3777, 0.0789], ["O", "8f", 0.1429, 0.4497, 0.4222], ["O", "8f", 0.1727, 0.1095, 0.1138]], "relaxed_in": "r²SCAN+U (U = 2.5 eV on Fe)", "starting_structure": "a calculated one from the Alexandria database"}, "ground_state": {"method": "r²SCAN+U", "program": "our DFT code", "energy_above_hull_meV_per_atom": 104, "magnetic_order": "antiferromagnetic"}, "notes_on_the_results": {"notes": ["What a shell has below the lowest energy that is counted, as in the 2s bands of N, O and F, is left out, so its count can be short. That limit may run through a band here, so the marks and centres of P 3p may depend on it.", "The remaining notes are on the crystal's structure and ground state.", "The electrons with a U may settle in several states, and this is the lowest that a search found in this cell."]}, "run_times": {"this_property": ["Our DFT code, r²SCAN+U single point with density of states (68 atoms, 48 k-points, 210-point k-mesh for the density of states, spin-polarised): 5.4 min on 16 vCPUs (AMD EPYC)."]}}